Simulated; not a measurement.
{"material": "amorphous SiO₂/largely crystalline HfO₂ with an oxide layer of 75% Tc and 25% Be", "family": "dipole layers between amorphous silica and largely crystalline hafnia", "design": {"dopant": "Be", "codopant": "Tc", "share": 75}, "added_cations_1e14_per_cm2": {"Be": 1.81, "Tc": 5.44}, "method": "Learned potentials made this structure. NEP89 quenched the two films, and PET-MAD relaxed them, and then, with every mass set to 25 u, melted the middle of the stack at 5000 K, held it at 3200 K for 4.5 ps, cooled it to 1400 K in 9 ps and then to 100 K, and relaxed it. r²SCAN at 500 eV (PAW, Γ point, dipole correction) then relaxed it for up to 12 steps, towards 0.12 eV/Å. Atoms tagged 0 stayed where the potentials put them, and those tagged 2 moved as one body. The undoped stacks' and crystalline oxides' values were calculated beforehand in the DFT code, with the same PAW files. A threshold shift is the vacuum step of a blank, which is the same stack with a layer of HfO₂, less this stack's. In trials with Tc alone, no chain of bonds joined the silica to the hafnia in 8 of 11 cells. The shift of such a cell is that of two separate faces with the oxide between them, and not of a bonded gate stack.", "check_against_measurements": "This method missed its check: for six elements, differences between mean shifts were 0.32 V off, where 0.25 was allowed and predicting no change gives 0.44. That supports a large change's direction, and not its size. The other quantities are unchecked. No measured shift was compared for Be. No measured shift was compared for Tc.", "limits": "There is no silicon channel, gate metal or fixed charge, and the layer was put at the interface by hand. The potentials have no explicit long-range electrostatics. PET-MAD's energies favour large dipoles more than r²SCAN's do, so it probably exaggerates differences between layers. The slab's free faces can set its gap. The melt's height is fixed by an assumed volume for each oxide, which the added thickness mostly repeats.", "note": "This is one small glass. Its step scatters from glass to glass by 0.6 to 1.2 V, depending on the layer, so only the mean of many is a prediction. A state's shares are as the DFT code divides it among the atoms, and another division would give other shares.", "zero_of_the_shifts": "The blank only adds HfO₂ to HfO₂, which should shift nothing, yet its vacuum step lies 0.26 ± 0.05 V from that of the stack with no layer, for an unknown cause. So the zero of these shifts is unsure by about that much, and those from the blank were mostly more negative than the measured ones.", "r2SCAN": {"vacuum_step_hafnia_less_silica_eV": -0.214, "slab_gap_eV": 0.248, "highest_filled_state_shares": {"O": 0.95, "Si": 0.0, "Hf": 0.05, "Tc": 0.0, "Be": 0.0}, "lowest_empty_state_shares": {"O": 0.46, "Si": 0.01, "Hf": 0.02, "Tc": 0.51, "Be": 0.01}, "threshold_shift_V": -1.345, "largest_force_left_eV_per_angstrom": 0.207, "dopants": {"Be": {"effective_coordination_number": 2.81, "oxygen_bond_angstrom": 1.545, "share_of_its_oxygens_on_Si": 0.17, "share_of_its_oxygens_on_Hf": 0.5}, "Tc": {"effective_coordination_number": 3.96, "oxygen_bond_angstrom": 1.721, "share_of_its_oxygens_on_Si": 0.12, "share_of_its_oxygens_on_Hf": 0.32}}, "Si_O_Si_bridges": 46, "oxygens_on_one_Si": 4, "O_O_bonds": 0}, "structure_from_the_learned_potentials": {"cell_angstrom": [10.5, 10.5, 31.0], "elements": "O O Si O O O O Si Si O O Si O O O Si O O Si Si Si O O Si O O O Si O O Si Si O O O O O Si Si O O O Si Si O O Si O O Si O O O O O O O O O Si O Si Si O O O O Si Si O O Si O Hf O Hf O Hf Hf O O Hf Hf O O O O Hf O O O O O O O Hf O Hf O Hf O Hf O O Hf O O Hf O O O Hf O Hf O O O O O Hf O O O Hf O O O O Hf Hf O Hf Hf Hf O O O Hf O O O O O Hf O Tc O O O O O O Tc O O O O Tc O O O O Tc Be O O Tc O O O O Tc O Be O", "tags": "0111010001010011100100100000110011000100101011101110101000011010111101111122111211212222112221121111121221112222222211111211121212211212222112221111111111111111111111111111111", "positions_angstrom": [[2.293, 9.936, 7.119], [7.904, 0.584, 9.853], [5.393, 7.268, 12.171], [2.82, 5.274, 10.881], [10.026, 10.475, 7.324], [9.212, 6.227, 12.079], [7.614, 9.796, 6.015], [3.198, 8.731, 6.524], [0.568, 2.601, 8.592], [3.993, 1.025, 12.371], [9.346, 1.275, 5.227], [5.124, 10.376, 12.031], [1.461, 1.271, 8.6], [9.196, 4.045, 5.358], [5.776, 2.839, 11.856], [6.716, 6.123, 9.667], [6.831, 7.128, 12.955], [6.15, 9.936, 8.171], [1.002, 10.329, 8.018], [7.114, 3.689, 11.637], [3.392, 6.002, 7.4], [3.493, 7.612, 7.677], [7.384, 4.585, 12.952], [0.441, 7.893, 5.724], [5.853, 1.203, 6.209], [0.282, 7.858, 7.366], [1.754, 5.787, 7.467], [6.083, 5.442, 6.666], [8.114, 6.935, 9.764], [5.387, 0.122, 10.472], [0.398, 6.431, 8.176], [9.341, 2.633, 6.148], [6.966, 4.632, 10.303], [3.658, 2.853, 10.339], [2.081, 8.043, 5.452], [0.166, 2.857, 7.05], [4.703, 9.292, 6.042], [2.977, 4.177, 9.679], [6.062, 10.117, 6.554], [10.09, 9.16, 5.143], [3.464, 3.666, 12.825], [6.029, 2.026, 8.67], [3.054, 5.231, 12.52], [9.2, 10.286, 5.919], [0.887, 9.474, 9.407], [1.482, 3.785, 9.189], [0.27, 9.675, 10.871], [9.614, 5.577, 7.58], [10.141, 0.626, 11.2], [4.187, 2.584, 11.863], [9.72, 2.502, 9.445], [6.267, 6.156, 8.109], [4.309, 6.251, 12.799], [4.55, 5.86, 6.199], [1.486, 9.365, 11.961], [10.116, 6.56, 5.212], [7.469, 5.895, 5.893], [5.995, 3.833, 6.67], [8.076, 2.392, 7.127], [6.38, 0.56, 9.308], [4.803, 8.8, 12.266], [9.087, 5.544, 6.004], [8.994, 1.572, 10.527], [3.85, 4.76, 8.37], [9.642, 8.567, 11.122], [1.835, 5.65, 13.45], [5.628, 6.895, 10.598], [9.423, 7.028, 10.692], [6.465, 2.39, 7.152], [8.31, 2.601, 11.551], [0.207, 6.556, 9.774], [8.041, 6.044, 13.222], [7.941, 5.254, 19.909], [9.783, 3.786, 19.983], [4.633, 0.54, 23.848], [8.125, 1.802, 25.427], [4.664, 9.839, 20.041], [0.985, 5.969, 21.689], [2.816, 3.359, 20.46], [6.371, 2.953, 25.856], [5.451, 2.004, 20.691], [6.117, 8.395, 20.58], [9.872, 4.387, 24.324], [9.905, 7.16, 22.326], [4.633, 5.79, 23.842], [9.878, 0.511, 25.801], [1.122, 0.545, 23.843], [4.627, 7.049, 25.424], [9.784, 4.624, 21.896], [2.839, 9.976, 18.02], [9.881, 8.202, 25.854], [8.129, 8.518, 24.04], [4.63, 8.516, 24.035], [6.196, 9.811, 22.183], [3.045, 2.261, 18.746], [4.626, 1.802, 25.427], [8.168, 8.076, 20.782], [4.71, 5.778, 21.772], [4.22, 7.436, 20.842], [6.472, 3.549, 20.174], [6.328, 7.006, 22.077], [1.123, 1.802, 25.425], [10.051, 4.499, 17.999], [1.122, 3.269, 24.034], [1.125, 7.053, 25.42], [2.9, 9.936, 22.132], [8.817, 3.58, 15.77], [1.124, 6.088, 18.247], [6.382, 0.511, 25.798], [4.625, 3.264, 24.032], [2.875, 5.76, 25.786], [9.878, 9.639, 24.327], [8.121, 5.795, 23.843], [2.874, 4.383, 24.322], [8.123, 3.268, 24.036], [1.117, 5.793, 23.84], [2.962, 1.932, 21.808], [2.793, 4.823, 22.167], [10.334, 7.675, 17.366], [10.155, 8.575, 20.805], [1.654, 7.747, 21.3], [2.876, 8.2, 25.852], [2.998, 9.532, 14.404], [4.672, 0.533, 21.726], [10.413, 6.639, 19.806], [6.376, 5.76, 25.8], [0.55, 0.137, 14.234], [6.376, 8.201, 25.857], [2.874, 8.772, 19.996], [6.381, 9.635, 24.329], [8.133, 0.544, 23.845], [1.212, 0.71, 21.706], [8.18, 6.251, 21.763], [6.374, 4.386, 24.326], [1.442, 4.782, 19.923], [9.873, 2.954, 25.854], [2.876, 0.51, 25.794], [8.127, 7.05, 25.428], [2.874, 2.951, 25.852], [6.35, 7.213, 19.025], [10.095, 10.004, 22.194], [1.128, 8.519, 24.03], [9.872, 5.761, 25.796], [2.879, 9.635, 24.327], [5.181, 6.125, 16.366], [3.351, 1.026, 17.48], [6.483, 0.203, 12.874], [7.882, 8.975, 16.882], [4.491, 4.491, 20.246], [0.54, 5.629, 15.972], [4.492, 3.601, 15.776], [5.848, 9.211, 15.165], [4.635, 4.696, 17.038], [0.68, 2.403, 20.629], [7.985, 5.86, 17.266], [2.492, 1.415, 16.092], [7.476, 0.951, 15.438], [7.112, 10.101, 14.51], [9.293, 9.669, 19.131], [8.748, 6.055, 14.678], [10.225, 10.412, 16.641], [0.804, 7.853, 14.468], [9.445, 9.184, 17.477], [7.386, 6.194, 18.74], [4.986, 0.984, 17.109], [8.504, 9.182, 14.22], [9.243, 5.08, 16.312], [8.237, 2.647, 19.933], [1.189, 9.976, 20.126], [5.877, 4.052, 18.148], [6.442, 4.492, 22.055], [1.462, 9.325, 13.792], [2.408, 7.466, 18.591], [1.05, 6.234, 14.574], [3.014, 4.95, 17.673]]}, "structure_after_r2SCAN": {"cell_angstrom": [10.5, 10.5, 31.0], "elements": "O O Si O O O O Si Si O O Si O O O Si O O Si Si Si O O Si O O O Si O O Si Si O O O O O Si Si O O O Si Si O O Si O O Si O O O O O O O O O Si O Si Si O O O O Si Si O O Si O Hf O Hf O Hf Hf O O Hf Hf O O O O Hf O O O O O O O Hf O Hf O Hf O Hf O O Hf O O Hf O O O Hf O Hf O O O O O Hf O O O Hf O O O O Hf Hf O Hf Hf Hf O O O Hf O O O O O Hf O Tc O O O O O O Tc O O O O Tc O O O O Tc Be O O Tc O O O O Tc O Be O", "tags": "0111010001010011100100100000110011000100101011101110101000011010111101111122111211212222112221121111121221112222222211111211121212211212222112221111111111111111111111111111111", "positions_angstrom": [[2.293, 9.936, 7.119], [7.867, 0.596, 9.878], [5.393, 7.331, 12.124], [2.831, 5.309, 10.84], [10.026, 10.475, 7.324], [9.202, 6.196, 11.99], [7.614, 9.796, 6.015], [3.198, 8.731, 6.524], [0.568, 2.601, 8.592], [4.01, 1.075, 12.383], [9.346, 1.275, 5.227], [5.121, 10.423, 11.999], [1.461, 1.271, 8.6], [9.196, 4.045, 5.358], [5.762, 2.914, 11.826], [6.733, 6.189, 9.658], [6.846, 7.198, 12.872], [6.15, 9.936, 8.171], [1.002, 10.329, 8.018], [7.11, 3.747, 11.635], [3.392, 6.002, 7.4], [3.493, 7.612, 7.677], [7.371, 4.64, 12.957], [0.441, 7.893, 5.724], [5.853, 1.203, 6.209], [0.282, 7.858, 7.366], [1.754, 5.787, 7.467], [6.083, 5.442, 6.666], [8.122, 7.028, 9.729], [5.301, 0.146, 10.422], [0.398, 6.431, 8.176], [9.341, 2.633, 6.148], [6.991, 4.71, 10.312], [3.638, 2.862, 10.338], [2.081, 8.043, 5.452], [0.166, 2.857, 7.05], [4.703, 9.292, 6.042], [2.97, 4.182, 9.671], [6.062, 10.117, 6.554], [10.09, 9.16, 5.143], [3.446, 3.72, 12.804], [6.029, 2.026, 8.67], [3.066, 5.283, 12.476], [9.2, 10.286, 5.919], [0.878, 9.483, 9.402], [1.474, 3.79, 9.189], [0.282, 9.728, 10.868], [9.614, 5.577, 7.58], [10.108, 0.654, 11.193], [4.18, 2.629, 11.863], [9.708, 2.497, 9.426], [6.267, 6.156, 8.109], [4.335, 6.284, 12.744], [4.55, 5.86, 6.199], [1.56, 9.558, 11.924], [10.116, 6.56, 5.212], [7.469, 5.895, 5.893], [5.995, 3.833, 6.67], [8.076, 2.392, 7.127], [6.354, 0.562, 9.309], [4.797, 8.851, 12.257], [9.087, 5.544, 6.004], [8.962, 1.599, 10.523], [3.85, 4.76, 8.37], [9.725, 8.565, 11.161], [1.839, 5.746, 13.373], [5.626, 6.975, 10.548], [9.44, 7.064, 10.656], [6.465, 2.39, 7.152], [8.3, 2.657, 11.53], [0.221, 6.56, 9.764], [8.035, 6.107, 13.132], [7.981, 5.726, 19.69], [9.829, 4.156, 19.843], [4.667, 1.006, 23.617], [8.159, 2.268, 25.196], [4.691, 10.334, 19.816], [1.034, 6.412, 21.481], [2.891, 3.822, 20.218], [6.405, 3.419, 25.625], [5.445, 2.502, 20.456], [6.155, 8.889, 20.37], [9.905, 4.853, 24.094], [9.951, 7.588, 22.07], [4.666, 6.255, 23.612], [9.912, 0.977, 25.57], [1.156, 1.011, 23.613], [4.661, 7.515, 25.194], [9.827, 5.068, 21.668], [2.895, 10.414, 17.789], [9.915, 8.668, 25.623], [8.162, 8.984, 23.81], [4.664, 8.982, 23.805], [6.237, 10.302, 21.946], [3.117, 2.704, 18.485], [4.66, 2.268, 25.196], [8.2, 8.521, 20.576], [4.744, 6.259, 21.548], [4.268, 7.933, 20.65], [6.498, 4.024, 19.956], [6.358, 7.48, 21.853], [1.157, 2.268, 25.195], [10.049, 4.841, 17.797], [1.156, 3.735, 23.804], [1.158, 7.518, 25.19], [2.933, 10.385, 21.876], [8.531, 3.968, 15.839], [1.228, 6.59, 18.042], [6.416, 0.977, 25.568], [4.659, 3.729, 23.802], [2.908, 6.226, 25.556], [9.912, 10.105, 24.097], [8.155, 6.261, 23.613], [2.908, 4.848, 24.091], [8.156, 3.734, 23.806], [1.151, 6.259, 23.61], [2.99, 2.389, 21.554], [2.834, 5.28, 21.922], [10.751, 8.447, 17.071], [10.176, 9.022, 20.58], [1.677, 8.177, 21.042], [2.909, 8.666, 25.622], [3.113, 9.626, 14.359], [4.702, 1.01, 21.503], [10.453, 7.152, 19.46], [6.41, 6.226, 25.569], [0.686, 0.306, 14.286], [6.409, 8.667, 25.627], [2.925, 9.244, 19.782], [6.415, 10.101, 24.099], [8.167, 1.01, 23.615], [1.254, 1.136, 21.482], [8.194, 6.71, 21.559], [6.408, 4.852, 24.096], [1.468, 5.222, 19.677], [9.907, 3.419, 25.623], [2.909, 0.976, 25.564], [8.161, 7.515, 25.198], [2.908, 3.417, 25.621], [6.385, 7.732, 18.782], [10.131, 10.456, 21.956], [1.161, 8.985, 23.8], [9.906, 6.227, 25.566], [2.912, 10.101, 24.096], [5.247, 6.566, 16.059], [3.507, 1.438, 17.271], [6.54, 0.268, 12.712], [8.308, 9.6, 16.343], [4.53, 4.987, 19.999], [0.515, 5.992, 15.864], [4.634, 3.997, 15.558], [6.111, 9.434, 15.061], [4.713, 5.151, 16.772], [0.712, 2.824, 20.408], [8.122, 6.419, 17.136], [2.785, 1.807, 15.804], [7.725, 1.284, 15.012], [7.349, 10.299, 14.318], [9.273, 10.06, 18.875], [8.783, 6.234, 14.56], [10.5, 11.255, 16.703], [0.854, 8.018, 14.258], [9.737, 9.855, 17.228], [7.427, 6.715, 18.599], [5.166, 1.355, 17.054], [8.7, 9.406, 13.792], [9.229, 5.414, 16.257], [8.252, 3.087, 19.742], [1.209, 10.417, 19.871], [5.952, 4.572, 17.916], [6.477, 4.966, 21.815], [1.572, 9.513, 13.748], [2.573, 7.852, 18.404], [1.057, 6.42, 14.44], [3.078, 5.382, 17.376]]}, "run_times": ["melt and quench of 2 cells with the learned potential PET-MAD, 64 runs (175 atoms): 2,237 to 7,540 s each on 4 vCPUs (AMD EPYC, Intel Xeon).", "r²SCAN relaxation, 126 runs (175 atoms): 213 to 1,659 s each on 16 vCPUs (AMD EPYC, Intel Xeon).", "HSE06 single point, 3 runs (175 atoms): 982 to 1,616 s each on 16 vCPUs (AMD EPYC, Intel Xeon)."]}